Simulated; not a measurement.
{"formula": "Mn2(PO4)Cl", "space_group": "Pna2_1", "property": "band gap", "method": {"name": "HSE06, without phonons or spin–orbit coupling", "program": "dft", "known_error": "We have no test on such salts of divalent manganese, and in our tests on ten ionic halides without moments, to which it gave 4 to 6 eV, HSE06 was 1.1 to 2.6 eV narrower than the measured band gap."}, "notes": ["Excitations within a partly filled d shell can absorb light far below this gap.", "Coordinates of k are in the reciprocal axes of the conventional cell.", "The remaining notes are on the crystal's structure and ground state.", "r²SCAN+U can choose the wrong magnetic order, or give one to a crystal that really has none."], "structure": {"cell": {"a": 11.416, "b": 8.097, "c": 4.916}, "sites": [["Mn", "4a", 0.1201, 0.1043, 0], ["Mn", "4a", 0.1241, 0.6539, 0.0039], ["P", "4a", 0.1637, 0.878, 0.4544], ["O", "4a", 0.0444, 0.8756, 0.3015], ["O", "4a", 0.1494, 0.8782, 0.7645], ["O", "4a", 0.2258, 0.0358, 0.355], ["O", "4a", 0.2287, 0.7227, 0.3544], ["Cl", "4a", 0.066, 0.3788, 0.2637]], "relaxed_in": "r²SCAN+U (U = 1.7 eV on Mn)", "starting_structure": "a measured one from the Crystallography Open Database"}, "values": {"band_gap_eV": 5.15, "gap_type": "direct", "valence_top_at": "Γ", "conduction_bottom_at": "Γ", "least_direct_gap_eV": 5.15, "sizes_of_the_largest_moments_within_atomic_spheres_μB": {"Mn": 4.22}}, "ground_state": {"method": "r²SCAN+U", "program": "dft", "energy_above_hull_meV_per_atom": 0, "band_gap_eV": 4.19, "magnetic_order": "antiferromagnetic"}, "notes_on_the_results": {"notes": ["The valence bands are as high at the zone-boundary point k = (0.5, 0, 0), to within 0.01 eV."]}, "run_times": {"this_property": ["HSE06 single point with band energies (32 atoms, 18 k-points, bands at 7 k-points, spin-polarised): 4.1 min on 16 vCPUs (AMD EPYC)."]}}